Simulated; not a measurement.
{"formula": "Ca2Rh4InSn3", "space_group": "P-4m2", "property": "Bader charges", "method": {"name": "r²SCAN, with Bader's analysis of the density", "program": "our DFT code", "known_error": "In our tests on over 100 crystals, our DFT code's and VASP's mean charges of an element differed by 0.01 e in the median, and by about 0.3 e at most, in perchlorates, where our DFT code's match a calculation with all the electrons."}, "notes": ["Sites are numbered by element in the order of the structure's list, and are given only where an element's atoms differ by 0.05 e or more.", "A Bader charge is not an oxidation state: in a salt it's usually smaller, and in an alloy it also counts how the atoms share the space.", "Our own script averages the atoms' charges, and gives any maximum of the density on a bond between two like atoms of a non-metal or metalloid to those atoms.", "Electrons between the atoms, as in an electride, count as an atom's unless the density has a maximum there.", "The values leave out spin–orbit coupling."], "values": {"mean_charges_e": {"Ca": 1.46, "Rh": -0.99, "In": 0.37, "Sn": 0.23}, "charges_of_unlike_sites_e": {"Rh1": -0.8, "Rh2": -0.8, "Rh3": -1.18}, "mean_basin_volumes_Å3": {"Ca": 14.6, "Rh": 24.0, "In": 20.3, "Sn": 22.4}}, "structure": {"cell": {"a": 4.426, "c": 10.863}, "sites": [["Ca", "2g", 0, 0.5, 0.2429], ["Rh", "1a", 0, 0, 0], ["Rh", "1b", 0.5, 0.5, 0], ["Rh", "2g", 0, 0.5, 0.6361], ["In", "1c", 0.5, 0.5, 0.5], ["Sn", "1d", 0, 0, 0.5], ["Sn", "2g", 0, 0.5, 0.8732]], "relaxed_in": "r²SCAN", "starting_structure": "a calculated one from the Alexandria database"}, "ground_state": {"method": "r²SCAN", "program": "our DFT code", "energy_above_hull_meV_per_atom": 10, "magnetic_order": "none"}, "run_times": {"this_property": ["Our DFT code, r²SCAN single point with Bader charges (10 atoms, 384 k-points): 36 s on 4 vCPUs (AMD EPYC)."]}}